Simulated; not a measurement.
{"formula": "Mg5Ag4Zn", "space_group": "P4/mmm", "property": "Bader charges", "method": {"name": "r²SCAN, with Bader's analysis of the density", "program": "our DFT code", "known_error": "In our tests on over 100 crystals, our DFT code's and VASP's mean charges of an element differed by 0.01 e in the median, and by about 0.3 e at most, in perchlorates, where our DFT code's match a calculation with all the electrons."}, "notes": ["A Bader charge is not an oxidation state: in a salt it's usually smaller, and in an alloy it also counts how the atoms share the space.", "Our own script averages the atoms' charges, and gives any maximum of the density on a bond between two like atoms of a non-metal or metalloid to those atoms.", "Electrons between the atoms, as in an electride, count as an atom's unless the density has a maximum there."], "structure": {"cell": {"a": 3.292, "c": 16.501}, "sites": [["Mg", "1a", 0, 0, 0], ["Mg", "2g", 0, 0, 0.2012], ["Mg", "2g", 0, 0, 0.4017], ["Ag", "2h", 0.5, 0.5, 0.1011], ["Ag", "2h", 0.5, 0.5, 0.3022], ["Zn", "1d", 0.5, 0.5, 0.5]], "relaxed_in": "r²SCAN", "starting_structure": "a calculated one from the Alexandria database"}, "values": {"mean_charges_e": {"Mg": 1.55, "Ag": -1.57, "Zn": -1.48}, "mean_basin_volumes_Å3": {"Mg": 6.3, "Ag": 29.8, "Zn": 28.1}}, "ground_state": {"method": "r²SCAN", "program": "our DFT code", "energy_above_hull_meV_per_atom": 12, "magnetic_order": "none"}, "run_times": {"this_property": ["Our DFT code, r²SCAN single point with Bader charges (10 atoms, 484 k-points): 23 s on 4 vCPUs (AMD EPYC)."]}}